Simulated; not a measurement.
{"formula": "C18H28CoN6O12", "space_group": "P-1", "property": "effective masses", "method": {"name": "r²SCAN+rVV10 without spin–orbit coupling or phonons, as the bare bands' conductivity masses, averaged over each edge's carriers at 300 K", "program": "The DFT code and BoltzTraP2 26.3.1"}, "notes": ["A carrier's mass is the harmonic mean over directions.", "The distance to the next band is the least at one k-point, among the states within 0.1 eV of the edge.", "A density-of-states mass is that of one band with both spins which would hold as many carriers.", "The moments are held in their order, which a real crystal may have lost at 300 K. Another order, even of nearly the same energy, can halve or double a heavy mass.", "Values are capped at 50 mₑ. A heavier mass is only rough, and the interpolation's noise can make it far too light.", "Coordinates of k are in the reciprocal axes of the conventional cell.", "The remaining notes are on the crystal's structure and ground state.", "Without a U, the gap in r²SCAN+rVV10 of a compound with moments on an open d shell can be several times too narrow.", "r²SCAN+rVV10 can choose the wrong magnetic order, or give one to a crystal that really has none."], "caution": "Some of these results are doubtful; see the notes after them.", "structure": {"cell": {"a": 7.007, "b": 9.211, "c": 10.524, "alpha": 66.52, "beta": 85.45, "gamma": 67.75}, "sites": [["N", "2i", 0.0935, 0.739, 0.0578], ["N", "2i", 0.1768, 0.4622, 0.1254], ["N", "2i", 0.3465, 0.8835, 0.4177], ["H", "2i", 0.0286, 0.9475, 0.4023], ["H", "2i", 0.1126, 0.2803, 0.7219], ["H", "2i", 0.1038, 0.5364, 0.3765], ["H", "2i", 0.1037, 0.4898, 0.6841], ["H", "2i", 0.1689, 0.7543, 0.5447], ["H", "2i", 0.18, 0.7638, 0.3707], ["H", "2i", 0.184, 0.3372, 0.1893], ["H", "2i", 0.2983, 0.0699, 0.0694], ["H", "2i", 0.3328, 0.1994, 0.5578], ["H", "2i", 0.3992, 0.8838, 0.0753], ["H", "2i", 0.3795, 0.6129, 0.7744], ["H", "2i", 0.4258, 0.3369, 0.5916], ["H", "2i", 0.4435, 0.3278, 0.4247], ["H", "2i", 0.4755, 0.0629, 0.3353], ["Co", "1a", 0, 0, 0], ["C", "2i", 0.0132, 0.4096, 0.7099], ["C", "2i", 0.0846, 0.5981, 0.1591], ["C", "2i", 0.17, 0.8338, 0.4355], ["C", "2i", 0.1946, 0.691, 0.9564], ["C", "2i", 0.2328, 0.8222, 0.8328], ["C", "2i", 0.2483, 0.5171, 0.9969], ["C", "2i", 0.3281, 0.0445, 0.3469], ["C", "2i", 0.3575, 0.4043, 0.9266], ["C", "2i", 0.452, 0.2532, 0.5363], ["O", "2i", 0.1661, 0.9712, 0.8286], ["O", "2i", 0.1606, 0.1672, 0.2968], ["O", "2i", 0.2752, 0.9642, 0.0965], ["O", "2i", 0.3335, 0.7772, 0.7399], ["O", "2i", 0.3909, 0.2494, 0.9818], ["O", "2i", 0.4178, 0.4738, 0.805]], "relaxed_in": "r²SCAN+rVV10", "starting_structure": "a measured one from the Crystallography Open Database"}, "values": {"electron_mass_mₑ": 14, "electron_masses_by_direction_mₑ": {"at 3° from [110]": 8.2, "at 14° from [1−10]": 12, "normal to the ab plane": "over 50"}, "electron_density_of_states_mass_mₑ": 8.7, "effective_density_of_conduction_states_at_300_K_per_cm3": 6.5e+20, "conduction_bottom_at": "zone-boundary point k = (0, 0, 0.5)", "distance_to_the_next_conduction_band_of_its_spin_eV": 0.0, "distance_to_the_conduction_bottom_of_the_other_spin_eV": 0.0, "hole_mass_mₑ": "over 50", "hole_masses_by_direction_mₑ": {"along [1−10]": 24, "at 15° from [110]": "over 50", "normal to the ab plane": "over 50"}, "hole_density_of_states_mass_mₑ": 11, "effective_density_of_valence_states_at_300_K_per_cm3": 8.7e+20, "valence_top_at": "zone-boundary point k = (0, 0.5, 0)", "distance_to_the_next_valence_band_of_its_spin_eV": 0.04, "distance_to_the_valence_top_of_the_other_spin_eV": 0.39}, "ground_state": {"method": "r²SCAN+rVV10", "program": "dft", "energy_above_hull_meV_per_atom": 138, "magnetic_order": "ferromagnetic", "kind_of_order_is_decided_in_this_method": false}, "notes_on_the_results": {"notes": ["Electrons, whose edge lies at the zone-boundary point k = (0, 0, 0.5): 8.17 mₑ at 3° from [110], 12.1 at 14° from [1−10] and 410 normal to the ab plane, with a harmonic mean of 14.5. Their density-of-states mass, that of one band with both spins which would hold as many carriers as all their valleys do, is 8.71 mₑ. At the edge's own wavevector, the next band of its spin lies 0.41 eV higher. Among the states within 0.1 eV of the edge, that vertical distance falls to zero. The other spin's edge lies at about the same level.", "Holes, whose edge lies at the zone-boundary point k = (0, 0.5, 0): 24.5 mₑ along [1−10], 260 at 15° from [110] and 20000 normal to the ab plane, with a harmonic mean of 67. Their density-of-states mass, that of one band with both spins which would hold as many carriers as all their valleys do, is 10.6 mₑ. At the edge's own wavevector, the next band of its spin lies 0.09 eV lower. Among the states within 0.1 eV of the edge, that vertical distance falls to about 0.04 eV. The other spin's edge lies about 0.39 eV lower.", "The gap of these bands, 1.94 eV, is well under HSE06's, 3.77, but HSE06 can overstate the gaps of such compounds, so either may be the nearer.", "The remaining notes are on the crystal's structure and ground state.", "Its volume ends 5% smaller than in the measured structure from which it began. The calculation leaves out thermal and zero-point expansion.", "The magnetic order is undecided, since the lowest states are too close to rank with confidence. The spins lie 7.0 Å or more apart and hardly couple, so they would be paramagnetic at all but the lowest temperatures."], "on_the_method": {"known_error": "We have no test on magnets or on crystals of molecules or on bands as narrow as its electrons' and holes', whose masses depend strongly on the functional, and whose real carriers often hop as small polarons."}}, "run_times": {"this_property": ["r²SCAN+rVV10 single point with band energies, 4 runs (65 atoms, 72 k-points, spin-polarised): from 53 s (bands at 62 k-points) to 2.3 min (bands at 320 k-points) on 16 vCPUs (AMD EPYC), summing to 6.6 min.", "BoltzTraP2, band interpolation and Boltzmann transport (65 atoms, 8 bands, 321 irreducible k-points): 4 s on 4 vCPUs (AMD EPYC).", "Together these used 1.8 vCPU-hours."]}}